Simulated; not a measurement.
{"series": "Exchange of tBu in Ga(tBu)3 with a co-reactant, in the gas", "what_changes": "the co-reactant", "about": "These values are gathered from the members' own records, and the series may have further members that aren't given here. A pair of members is compared in the methods that have both. The methods disagree on it if two put it in opposite orders, each by more than any stated margin, and it's otherwise too close to tell if one is within that margin. Signs are counted likewise. A percentage is null where the mean size is within the margin. Agreement between methods doesn't show that they're right.", "quantities": [{"quantity": "the reaction's enthalpy at 298 K, in kJ/mol", "methods_and_checks": ["Single points, in Gaussian bases, on PBE0-D3(BJ) structures, with shared vibrational and spin–orbit terms. CCSD(T) is in a triple-zeta basis, with MP2's correction to quadruple zeta. A member may never have been made. The check that follows covers only the members that are marked as within it. On 30 measured exchange enthalpies (nearly all the mean, per ligand, of replacing all of a centre's halides, methyls or hydrides with HF or water), ωB97M-V is off by a mean of 5 kJ/mol (11%), and passes the marks that were set beforehand."], "members": [{"member": "HF, which leaves F on the centre and gives H–tBu", "note": "It's within the check.", "ωB97M-V": -145.8, "PBE0-D3(BJ)": -143.4, "r²SCAN-D4": -158.7, "ωB97M(2)": -147.6, "CCSD(T)": -138.8}, {"member": "NH3, which leaves NH2 on the centre and gives H–tBu", "ωB97M-V": -87.1, "PBE0-D3(BJ)": -85.8, "r²SCAN-D4": -93.4, "ωB97M(2)": -89.8, "CCSD(T)": -87.4}, {"member": "H2O, which leaves OH on the centre and gives H–tBu", "ωB97M-V": -106.4, "PBE0-D3(BJ)": -104.8, "r²SCAN-D4": -117.1, "ωB97M(2)": -110.4, "CCSD(T)": -105.2}], "agreement": {"margin": 4.0, "all methods": {"on_each_member's_sign": {"agree": 3, "disagree": 0}, "on_each_pair's_order": {"agree": 3, "disagree": 0}}, "PBE0-D3(BJ) against ωB97M-V": {"on_each_member's_sign": {"agree": 3, "disagree": 0}, "on_each_pair's_order": {"agree": 3, "disagree": 0}, "mean_difference": 1.77, "mean_absolute_difference_as_percent_of_the_mean_size": 1.6, "mean_absolute_difference_in_changes_between_members_as_percent_of_their_mean_size": 1.9}, "r²SCAN-D4 against ωB97M-V": {"on_each_member's_sign": {"agree": 3, "disagree": 0}, "on_each_pair's_order": {"agree": 3, "disagree": 0}, "mean_difference": -9.97, "mean_absolute_difference_as_percent_of_the_mean_size": 8.8, "mean_absolute_difference_in_changes_between_members_as_percent_of_their_mean_size": 11.2}, "ωB97M(2) against ωB97M-V": {"on_each_member's_sign": {"agree": 3, "disagree": 0}, "on_each_pair's_order": {"agree": 3, "disagree": 0}, "mean_difference": -2.83, "mean_absolute_difference_as_percent_of_the_mean_size": 2.5, "mean_absolute_difference_in_changes_between_members_as_percent_of_their_mean_size": 3.7}, "CCSD(T) against ωB97M-V": {"on_each_member's_sign": {"agree": 3, "disagree": 0}, "on_each_pair's_order": {"agree": 3, "disagree": 0}, "mean_difference": 2.63, "mean_absolute_difference_as_percent_of_the_mean_size": 2.5, "mean_absolute_difference_in_changes_between_members_as_percent_of_their_mean_size": 12.4}}}, {"quantity": "the saddle point's enthalpy over the separate reactants at 298 K, in kJ/mol", "methods_and_checks": ["Single points, in Gaussian bases, on PBE0-D3(BJ) structures, with shared vibrational and spin–orbit terms. CCSD(T) is in a triple-zeta basis, with MP2's correction to quadruple zeta. A member may never have been made. The check that follows covers only the members that are marked as within it. A check on 9 measured activation energies (of β-hydride elimination from alkyls of B, Al and Ga, and of the decay of SiH4, Si2H6 and GeH4) missed its marks, as only 5 gave a saddle in PBE0. With ωB97M-V added for such saddles, 9 of the same cases give one, and ωB97M-V is off by a mean of 10 kJ/mol (6.3%), and most on Si2H6, whose saddle lies under its products. Its changes between like molecules are 83% off, and too few are clear for a verdict. Any complex of the two reactants isn't calculated here. Where a Lewis acid meets a base such as NH3 or H2O, the barrier from their complex can be higher by 100 kJ/mol or more."], "members": [{"member": "HF, which leaves F on the centre and gives H–tBu", "ωB97M-V": 7.3, "PBE0-D3(BJ)": 4.5, "r²SCAN-D4": -10.7, "ωB97M(2)": 11.8, "CCSD(T)": 17.2}, {"member": "NH3, which leaves NH2 on the centre and gives H–tBu", "ωB97M-V": 63.5, "PBE0-D3(BJ)": 53.3, "r²SCAN-D4": 45.6, "ωB97M(2)": 65.3, "CCSD(T)": 65.0}, {"member": "H2O, which leaves OH on the centre and gives H–tBu", "ωB97M-V": 39.5, "PBE0-D3(BJ)": 33.3, "r²SCAN-D4": 20.0, "ωB97M(2)": 41.3, "CCSD(T)": 43.5}], "agreement": {"margin": 4.0, "all methods": {"on_each_member's_sign": {"agree": 2, "disagree": 1}, "on_each_pair's_order": {"agree": 3, "disagree": 0}}, "PBE0-D3(BJ) against ωB97M-V": {"on_each_member's_sign": {"agree": 3, "disagree": 0}, "on_each_pair's_order": {"agree": 3, "disagree": 0}, "mean_difference": -6.4, "mean_absolute_difference_as_percent_of_the_mean_size": 17.4, "mean_absolute_difference_in_changes_between_members_as_percent_of_their_mean_size": 13.2}, "r²SCAN-D4 against ωB97M-V": {"on_each_member's_sign": {"agree": 2, "disagree": 1}, "on_each_pair's_order": {"agree": 3, "disagree": 0}, "mean_difference": -18.5, "mean_absolute_difference_as_percent_of_the_mean_size": 50.2, "mean_absolute_difference_in_changes_between_members_as_percent_of_their_mean_size": 2.8}, "ωB97M(2) against ωB97M-V": {"on_each_member's_sign": {"agree": 3, "disagree": 0}, "on_each_pair's_order": {"agree": 3, "disagree": 0}, "mean_difference": 2.7, "mean_absolute_difference_as_percent_of_the_mean_size": 7.3, "mean_absolute_difference_in_changes_between_members_as_percent_of_their_mean_size": 4.8}, "CCSD(T) against ωB97M-V": {"on_each_member's_sign": {"agree": 3, "disagree": 0}, "on_each_pair's_order": {"agree": 3, "disagree": 0}, "mean_difference": 5.13, "mean_absolute_difference_as_percent_of_the_mean_size": 14.0, "mean_absolute_difference_in_changes_between_members_as_percent_of_their_mean_size": 14.9}}}]}